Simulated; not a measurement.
{"formula": "Sr3Pd3Zn2", "space_group": "Cmcm", "property": "Bader charges", "method": {"name": "r²SCAN, with Bader's analysis of the density", "program": "our DFT code", "known_error": "In our tests on over 100 crystals, our DFT code's and VASP's mean charges of an element differed by 0.01 e in the median, and by about 0.3 e at most, in perchlorates, where our DFT code's match a calculation with all the electrons."}, "notes": ["Sites are numbered by element in the order of the structure's list, and are given only where an element's atoms differ by 0.05 e or more.", "A Bader charge is not an oxidation state: in a salt it's usually smaller, and in an alloy it also counts how the atoms share the space.", "Our own script averages the atoms' charges, and gives any maximum of the density on a bond between two like atoms of a non-metal or metalloid to those atoms.", "Electrons between the atoms, as in an electride, count as an atom's unless the density has a maximum there."], "values": {"mean_charges_e": {"Sr": 1.3, "Pd": -1.23, "Zn": -0.11}, "charges_of_unlike_sites_e": {"Pd1": -1.53, "Pd2": -1.08}, "mean_basin_volumes_Å3": {"Sr": 20.3, "Pd": 29.9, "Zn": 19.4}}, "structure": {"cell": {"a": 4.463, "b": 11.316, "c": 15.014}, "sites": [["Sr", "4c", 0, 0.131, 0.25], ["Sr", "8f", 0, 0.4149, 0.1076], ["Pd", "4c", 0, 0.8188, 0.25], ["Pd", "8f", 0, 0.118, 0.0379], ["Zn", "8f", 0, 0.2866, 0.5895]], "relaxed_in": "r²SCAN", "starting_structure": "a calculated one from the Alexandria database"}, "ground_state": {"method": "r²SCAN", "program": "our DFT code", "energy_above_hull_meV_per_atom": 20, "magnetic_order": "none"}, "run_times": {"this_property": ["Our DFT code, r²SCAN single point with Bader charges (16 atoms, 288 k-points): 27 s on 16 vCPUs (AMD EPYC)."]}}